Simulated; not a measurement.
{"formula": "ScS", "space_group": "Fm-3m", "property": "core-level binding energy in X-ray photoemission", "of": {"line": "S 2p3/2"}, "method": {"name": "HSE06 without the valence electrons' spin–orbit coupling, with a core electron lifted to the Fermi level on one atom in a supercell of 32 atoms, and the valence electrons relaxed (ΔSCF)", "program": "dft", "known_error": "In our tests without moments, this calculation in HSE06 missed 25 measured lines of B to Ti by 0.45 eV on average, mostly on the low side."}, "notes": ["The energies are the calculation's own, with no measured line to set their scale. In the supercell, the DFT code's search for a lower state of the electrons was off. Satellites, vibrations and surfaces are left out.", "The remaining notes are on the crystal's structure and ground state.", "A real form can lie above another if it is made at high pressure or temperature. DFT can also misrank two forms, as r²SCAN puts rutile above anatase, and hcp Co above bcc."], "caution": "The crystal's structure or ground state is in some doubt; see the notes after the results.", "structure": {"cell": {"a": 5.209}, "sites": [["Sc", "4a", 0, 0, 0], ["S", "4b", 0.5, 0.5, 0.5]], "relaxed_in": "r²SCAN", "starting_structure": "a calculated one from the Materials Project"}, "values": {"binding_energy_from_the_fermi_level_eV": 163.12, "counted_from": "the Fermi level"}, "ground_state": {"method": "r²SCAN", "program": "dft", "energy_above_hull_meV_per_atom": 16, "magnetic_order": "none"}, "notes_on_the_results": {"notes": ["The same calculation in plain r²SCAN gives 164.99 eV. Part of that difference is the core's own, and alike in all of the element's crystals.", "The remaining notes are on the crystal's structure and ground state.", "The crystal lies 16 meV per atom above another structure of this formula, one built by analogy with a form of ScTe, in space group P6_3/mmc."]}, "run_times": {"this_property": ["HSE06 single point (2 atoms, 1,024 k-points): 15 s on 16 vCPUs (AMD EPYC).", "HSE06 ΔSCF core-level binding energy from a ground state and a spin-polarised core-hole run (32 atoms, 4×4×4 k-mesh): 9.7 min on 16 vCPUs (AMD EPYC).", "r²SCAN single point (2 atoms, 1,024 k-points): 4 s on 4 vCPUs (AMD EPYC).", "r²SCAN ΔSCF core-level binding energy from a ground state and a spin-polarised core-hole run (32 atoms, 4×4×4 k-mesh): 31 s on 16 vCPUs (AMD EPYC).", "Together these used 2.8 vCPU-hours."]}}